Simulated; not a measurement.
{"formula": "Cu3Ni(OH)6Br2", "space_group": "R-3m", "property": "magnetic ground state among collinear orders", "method": {"name": "r²SCAN+U (U = 2.4 eV on Ni)", "program": "dft", "known_error": "On oxides and halides with a U in our tests, it told rightly whether a magnet has a net moment or is an antiferromagnet in 158 of 184, missed measured ordered moments by 0.3 μB on average, and gave an order to 10 of 11 that really have none. Its competing phases and elements may have used any of our builds. Put on one zero, their energies agreed within 0.13 meV per atom in nine of ten, but about one magnetic run in fifty ended in another state."}, "notes": ["The moments are spins alone, and a site's is that within a sphere whose radius is about 0.4 of its atom's shortest bond."], "caution": "Some of these results are doubtful; see the notes after them.", "structure": {"cell": {"a": 6.983, "c": 13.986}, "sites": [["Cu", "9d", 0.5, 0, 0.5], ["Ni", "3a", 0, 0, 0], ["O", "18h", 0.1225, 0.8775, 0.1068], ["H", "18h", 0.1366, 0.8634, 0.5872], ["Br", "6c", 0, 0, 0.3126]], "relaxed_in": "r²SCAN+U (U = 2.4 eV on Ni)", "starting_structure": "a calculated one from the Open Quantum Materials Database"}, "values": {"magnetic_order": "antiferromagnetic", "kind_of_order_is_decided_in_this_method": true, "net_moment_μB_per_formula_unit": 0.0, "site_moments_μB": {"Cu": [0.67, -0.67], "Ni": [1.71, -1.71], "O": [0.03, -0.03]}, "list_of_orders": [{"order": "spins opposed in 2/3 of the Cu–Ni pairs at 3.09 Å and 2/3 of the Cu–Cu pairs at 5.10 Å", "energy_meV_per_magnetic_atom": -17.8}, {"order": "spins opposed in half of the Cu–Ni pairs at 3.09 Å and 1/3 of the Cu–Cu pairs at 5.10 Å", "energy_meV_per_magnetic_atom": -17.8}, {"order": "the ground state's order (spins opposed in 2/3 of the Cu–Ni pairs at 3.09 Å and 1/3 of the Cu–Cu pairs at 5.10 Å)", "energy_meV_per_magnetic_atom": -17.8}, {"order": "parallel spins", "energy_meV_per_magnetic_atom": 0}, {"order": "Cu opposed to Ni (spins opposed in all of the Cu–Ni pairs at 3.09 Å and none of the Cu–Cu pairs at 5.10 Å)", "energy_meV_per_magnetic_atom": 0.5}]}, "ground_state": {"method": "r²SCAN+U", "program": "dft", "energy_above_hull_meV_per_atom": 0}, "notes_on_the_results": {"notes": ["By their coarse meshes of k-points, the list's energies can be several meV off.", "Spins are opposed in 2/3 of the Cu–Ni pairs at 3.08 Å and in 2/3 of the Cu–Cu pairs at 3.49 Å.", "This is the lowest state found from nine collinear starts. The list's distances and energies, per Cu or Ni atom, are from rougher runs with fewer k-points, on the structure relaxed from parallel spins. With the two compared states relaxed and with the full k-points, this state lies 19.9 meV per Cu or Ni atom below parallel spins. The order that is lowest in the list ends 0.5 meV per Cu or Ni atom above this one. The list leaves out further states, from −17.6 up.", "By our own fit to the orders' energies, the couplings compete. So a non-collinear order, which this search leaves out, may be lower on the undistorted crystal, although this order's distortion can make up for that.", "In its magnetic order, a distortion strains the crystal by up to 0.2% and shifts atoms by up to 0.02 Å, which is averaged out in the structure that is given.", "The crystal has moments on Cu, which has no U, and in our tests on such compounds the gap in r²SCAN+U was typically a third of HSE06's."]}}